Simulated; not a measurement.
{"formula": "ZnInAlTeSe3", "space_group": "P1", "property": "dielectric response", "method": {"name": "r²SCAN perturbation theory for the field, and r²SCAN+rVV10 finite displacements for the vibrations, at 0 K", "program": "dft", "known_error": "In our tests against measurements, in r²SCAN, electronic permittivities of main-group and closed-shell compounds were typically 4% too high (65 crystals), and static ones under 20 were 4% off (85, mostly measured at room temperature)."}, "notes": ["The indices and the reflectance, at normal incidence, hold well below the gap and above the vibrations, and the polarisability is by Clausius and Mossotti's relation. A single permittivity is a mean over directions, and the single index and the reflectance follow from the mean electronic permittivity. The principal indices are listed lowest first, and the birefringence is their spread.", "Tensors have x along a and y in the plane of a and b, and a Born tensor is that of the atom at its site's listed position, with a row for each direction of the field. An element's sites are numbered in the structure's order.", "The listed frequencies are harmonic, at Γ and transverse, with each degenerate set given once. Stability away from Γ wasn't calculated.", "The static permittivity is for a cell that keeps its shape, so it leaves out any part from a piezoelectric strain.", "The values leave out spin–orbit coupling.", "The remaining notes are on the crystal's structure and ground state.", "The gap in r²SCAN+rVV10 is typically 20 to 30% too narrow, by our tests."], "values": {"static_permittivity": 9.8, "electronic_permittivity": 6.83, "ionic_permittivity": 2.97, "refractive_index": 2.61, "principal_refractive_indices": [2.575, 2.608, 2.659], "birefringence": 0.085, "reflectance_below_the_gap": 0.199, "electronic_polarisability_Å3_per_formula_unit": 29.7, "static_permittivity_tensor": [[9.58, 0.23, 0.07], [0.23, 9.59, 0.17], [0.07, 0.17, 10.2]], "electronic_permittivity_tensor": [[6.87, 0.21, -0.07], [0.21, 6.83, -0.01], [-0.07, -0.01, 6.81]], "born_charges_e": [{"site": "Zn", "mean": 2.06, "tensor": [[2.15, -0.41, 0.03], [0.43, 2.22, 0], [0.05, -0.03, 1.81]]}, {"site": "In", "mean": 2.79, "tensor": [[2.55, -0.01, -0.02], [0.03, 2.55, -0.03], [0.05, 0.05, 3.28]]}, {"site": "Al", "mean": 2.46, "tensor": [[2.57, 0.74, 0.01], [-0.77, 2.48, 0.04], [-0.02, 0.08, 2.32]]}, {"site": "Te", "mean": -1.42, "tensor": [[-1.29, 0.46, -0.36], [0.6, -1.48, -0.51], [-0.15, -0.26, -1.49]]}, {"site": "Se1", "mean": -2.0, "tensor": [[-1.96, 0.32, 0.48], [0.47, -2.08, 0.7], [0.1, 0.27, -1.97]]}, {"site": "Se2", "mean": -1.93, "tensor": [[-1.97, -0.58, 0.43], [-0.35, -1.88, -0.36], [0.35, -0.28, -1.96]]}, {"site": "Se3", "mean": -1.96, "tensor": [[-2.06, -0.51, -0.56], [-0.42, -1.82, 0.16], [-0.37, 0.17, -1.99]]}], "infrared_active_frequencies_cm-1": [68, 69, 89, 91, 101, 105, 130, 165, 177, 181, 186, 195, 203, 207, 209, 321, 336, 357], "permittivity_that_each_adds": [0.01, 0.02, 0.06, 0.07, 0.16, 0.38, 0.01, 0.08, 0.11, 0.47, 0.24, 0.19, 0.07, 0.15, 0.24, 0.27, 0.26, 0.19], "other_optical_frequencies_cm-1": [], "highest_polar_longitudinal_frequency_cm-1": 373}, "structure": {"cell": {"a": 5.679, "b": 5.689, "c": 7, "alpha": 112.79, "beta": 113.14, "gamma": 90.7}, "sites": [["Zn", "1a", 0, 0, 0], ["In", "1a", 0.2275, 0.7398, 0.4872], ["Al", "1a", 0.4854, 0.516, 0.0021], ["Te", "1a", 0.6385, 0.1592, 0.73], ["Se", "1a", 0.1011, 0.6071, 0.7556], ["Se", "1a", 0.3877, 0.3604, 0.2429], ["Se", "1a", 0.8361, 0.891, 0.2421]], "relaxed_in": "r²SCAN+rVV10", "starting_structure": "a calculated one from the Open Quantum Materials Database"}, "ground_state": {"method": "r²SCAN+rVV10", "program": "dft", "energy_above_hull_meV_per_atom": 33, "magnetic_order": "none"}, "notes_on_the_results": {"notes": ["Of the 2.97 that the ions add to the mean permittivity, 0.47 comes from the vibration at 181 cm⁻¹ (kinetic energy 45% Zn and 44% Se), 0.38 from that at 105 cm⁻¹ (62% Se and 23% In) and 0.27 from that at 321 cm⁻¹ (86% Al). The lowest vibration that adds 0.1 or more is at 101 cm⁻¹ (70% Se and 12% In), and adds 0.16. The polar vibrations' mean frequency, weighted by what each adds and taken over inverse squares, is 163 cm⁻¹. That leaves out those under 91 cm⁻¹, which together add only 0.09.", "The lowest optical vibration's kinetic energy is 33% Se, 28% Zn, 20% In and 18% Te, and the highest one's 83% Al and 15% Se."]}, "run_times": {"this_property": ["r²SCAN+rVV10 finite-difference Γ-point phonons with their ground state (7 atoms, 96 k-points): 3.0 min on 16 vCPUs (Intel Xeon).", "r²SCAN DFPT permittivity and Born charges with their ground state (7 atoms, 96 k-points, 294-point k-mesh for the density and further k-points of its own for the field's response): 2.1 min on 16 vCPUs (AMD EPYC).", "Together these used 81 vCPU-minutes."]}}